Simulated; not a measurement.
{"formula": "Ba2PdAu3In4", "space_group": "P-4m2", "property": "Bader charges", "method": {"name": "r²SCAN, with Bader's analysis of the density", "program": "our DFT code", "known_error": "In our tests on over 100 crystals, our DFT code's and VASP's mean charges of an element differed by 0.01 e in the median, and by about 0.3 e at most, in perchlorates, where our DFT code's match a calculation with all the electrons."}, "notes": ["Sites are numbered by element in the order of the structure's list, and are given only where an element's atoms differ by 0.05 e or more.", "A Bader charge is not an oxidation state: in a salt it's usually smaller, and in an alloy it also counts how the atoms share the space.", "Our own script averages the atoms' charges, and gives any maximum of the density on a bond between two like atoms of a non-metal or metalloid to those atoms.", "Electrons between the atoms, as in an electride, count as an atom's unless the density has a maximum there.", "The values leave out spin–orbit coupling."], "values": {"mean_charges_e": {"Ba": 1.33, "Pd": -0.74, "Au": -1.11, "In": 0.35}, "charges_of_unlike_sites_e": {"Au1": -0.96, "Au2": -1.18}, "mean_basin_volumes_Å3": {"Ba": 27.4, "Pd": 24.7, "Au": 29.7, "In": 22.8}}, "structure": {"cell": {"a": 4.853, "c": 11.031}, "sites": [["Ba", "2g", 0, 0.5, 0.2412], ["Pd", "1a", 0, 0, 0], ["Au", "1b", 0.5, 0.5, 0], ["Au", "2g", 0, 0.5, 0.6334], ["In", "1c", 0.5, 0.5, 0.5], ["In", "1d", 0, 0, 0.5], ["In", "2g", 0, 0.5, 0.8857]], "relaxed_in": "r²SCAN", "starting_structure": "a calculated one from the Alexandria database"}, "ground_state": {"method": "r²SCAN", "program": "our DFT code", "energy_above_hull_meV_per_atom": 10, "magnetic_order": "none"}, "run_times": {"this_property": ["Our DFT code, r²SCAN single point with Bader charges (10 atoms, 384 k-points): 50 s on 4 vCPUs (AMD EPYC)."]}}